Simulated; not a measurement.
{"formula": "CaFeNiGe2", "space_group": "I-4m2", "property": "altermagnetism and spin splitting", "method": {"name": "r²SCAN", "program": "dft", "known_error": "Its classing of a given order agreed with a second analysis for all 137 antiferromagnets in our tests, so it is as sure as the calculated order and structure."}, "notes": ["The remaining notes are on the crystal's structure and ground state.", "r²SCAN puts the magnetic metals Cr, Fe and Co too low in energy beside many of their compounds, so one that has been made can seem unstable, most of all where that element is among its competing phases.", "r²SCAN can give a metal moments that are too large, or that the real one lacks, and can choose the wrong order."], "values": {"is_altermagnet": false, "largest_spin_moment_within_a_sphere_μB": 2.65}, "structure": {"cell": {"a": 4.038, "c": 10.342}, "sites": [["Ca", "2a", 0, 0, 0], ["Fe", "2c", 0, 0.5, 0.25], ["Ni", "2d", 0, 0.5, 0.75], ["Ge", "4e", 0, 0, 0.373]], "relaxed_in": "r²SCAN", "starting_structure": "a calculated one from the Alexandria database"}, "ground_state": {"method": "r²SCAN", "program": "dft", "energy_above_hull_meV_per_atom": 46, "magnetic_order": "antiferromagnetic"}, "notes_on_the_results": {"notes": ["In the calculated order, spins are parallel out to 5.71 Å, and opposed in all of the Fe–Fe pairs at 5.91 Å and in none at 8.08 Å. The real crystal's pattern can be another.", "It isn't an altermagnet, since a translation takes one spin's atoms to the other's, which makes the two spins' bands the same at every k-point. None of the orders that were searched is one."]}}